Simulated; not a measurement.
{"formula": "Y2Mg3Pt4", "space_group": "P2_1/c", "property": "plasma frequency and Fermi velocity", "method": {"name": "r²SCAN", "program": "The DFT code and BoltzTraP2 26.3.1", "known_error": "In our tests on 28 metals, its plasma frequencies missed the measured ones by 13% in the median and were mostly too high, most of all in the magnets Fe and FeSn, at 1.7 and 2.6 times the measured."}, "notes": ["BoltzTraP2 interpolated the bands from 1290 irreducible k-points. The sums over the Fermi surface are at 300 K, without spin–orbit coupling. The plasma frequency is Drude's, unscreened. All electrons are taken to have one mean free path λ, which isn't calculated. Correlations that make electrons heavier are left out."], "values": {"plasma_frequency_eV": 3.29, "rms_fermi_velocity_1e5_m_per_s": 4.66, "resistivity_times_mean_free_path_1e-16_ohm_m2": 22.5, "lowest_plasma_frequency_eV": 3.07, "highest_plasma_frequency_eV": 3.49, "resistivity_times_mean_free_path_along_best_axis_1e-16_ohm_m2": 20.5, "resistivity_times_mean_free_path_along_worst_axis_1e-16_ohm_m2": 25.2}, "structure": {"cell": {"a": 7.252, "b": 7.247, "c": 7.108, "beta": 110.08}, "sites": [["Y", "4e", 0.3098, 0.1745, 0.4441], ["Mg", "2a", 0, 0, 0], ["Mg", "4e", 0.2444, 0.6702, 0.254], ["Pt", "4e", 0.0129, 0.1362, 0.6356], ["Pt", "4e", 0.4246, 0.538, 0.6544]], "relaxed_in": "r²SCAN", "starting_structure": "a calculated one from the Alexandria database"}, "ground_state": {"method": "r²SCAN", "program": "dft", "energy_above_hull_meV_per_atom": 26, "magnetic_order": "none"}, "notes_on_the_results": {"notes": ["The plasma frequency is 3.49 eV at 16° from c, 3.29 along b and 3.07 at 16° from the normal to the bc plane, with a root mean square of 3.29. On their own k-mesh, these sums have 0.37 states per eV and atom at the Fermi level.", "The resistivity times λ is 20.5 × 10⁻¹⁶ Ω m² at 13° from c, 22.2 along b and 25.2 at 13° from the normal to the bc plane, with a harmonic mean of 22.5."]}, "run_times": {"this_property": ["r²SCAN single point with band energies, 8 runs (18 atoms, 150 k-points): from 16 s (bands at 75 k-points) to 61 s (bands at 320 k-points) on 16 vCPUs, summing to 4.6 min.", "BoltzTraP2, band interpolation and Boltzmann transport, 4 runs (18 atoms): from 3 s (7 bands, 75 irreducible k-points) to 8 s (7 bands, 1,290 irreducible k-points) on 4 vCPUs (Intel Xeon), summing to 17 s.", "Together these used 75 vCPU-minutes."]}}